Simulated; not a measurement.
{"formula": "SrRuRhAs2", "space_group": "I-4m2", "property": "Bader charges", "method": {"name": "r²SCAN, with Bader's analysis of the density", "program": "our DFT code", "known_error": "In our tests on over 100 crystals, our DFT code's and VASP's mean charges of an element differed by 0.01 e in the median, and by about 0.3 e at most, in perchlorates, where our DFT code's match a calculation with all the electrons."}, "notes": ["A Bader charge is not an oxidation state: in a salt it's usually smaller, and in an alloy it also counts how the atoms share the space.", "Our own script averages the atoms' charges, and gives any maximum of the density on a bond between two like atoms of a non-metal or metalloid to those atoms.", "Electrons between the atoms, as in an electride, count as an atom's unless the density has a maximum there."], "values": {"mean_charges_e": {"Sr": 1.45, "Ru": -0.17, "Rh": -0.36, "As": -0.46}, "mean_basin_volumes_Å3": {"Sr": 19.2, "Ru": 18.4, "Rh": 18.5, "As": 22.1}}, "structure": {"cell": {"a": 4.088, "c": 12.011}, "sites": [["Sr", "2a", 0, 0, 0], ["Ru", "2c", 0, 0.5, 0.25], ["Rh", "2d", 0, 0.5, 0.75], ["As", "4e", 0, 0, 0.359]], "relaxed_in": "r²SCAN", "starting_structure": "a calculated one from the Open Quantum Materials Database"}, "ground_state": {"method": "r²SCAN", "program": "our DFT code", "energy_above_hull_meV_per_atom": 0, "magnetic_order": "none"}, "run_times": {"this_property": ["Our DFT code, r²SCAN single point with Bader charges (5 atoms, 864 k-points): 21 s on 4 vCPUs (AMD EPYC)."]}}